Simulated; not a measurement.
{"material": "amorphous Co₅₉B₃₀Zr₁₁", "nominal_atomic_percent": {"B": 30.0, "Co": 59.0, "Zr": 11.0}, "how_its_cells_were_made": "The learned potential PET-OMat-S 1.0 cooled 4 melts of about 100 atoms (starting temperature 3100 to 3700 K) at 85 to 100 K/ps, with its pressure corrected to DFT's, to 45% of their starting temperature, and then to 300 K in a few ps. VASP, in r²SCAN at one k-point, with collinear spin from a ferromagnetic start, then relaxed each glass's atoms and volume at 0 K. So fast a quench leaves more disorder than a real glass has, and the composition may really crystallise or unmix.", "cell": "Number 4 of 4. One cell's values scatter about the glass's.", "atoms_in_the_cell": {"B": 30, "Co": 60, "Zr": 11}, "structure": {"method": "A learned potential's quench, relaxed in r²SCAN by VASP.", "cubic_cell_side_angstrom": 10.153, "positions_angstrom": {"B": [[2.28, 0.2, 0.55], [7.85, 8.71, 6.78], [3.89, 9.93, 4.32], [0.05, 2.34, 3.22], [0.32, 6.92, 1.08], [6.16, 3.91, 2.5], [7.58, 1.17, 4.36], [1.72, 4.07, 1.14], [3.3, 5.8, 7.41], [10.08, 4.37, 8.22], [2.4, 5.9, 8.99], [9.37, 0.76, 8.46], [3.0, 6.86, 4.15], [4.14, 0.92, 7.44], [3.58, 3.25, 4.43], [4.14, 0.35, 0.43], [7.84, 7.72, 8.23], [5.77, 2.76, 9.18], [1.19, 9.02, 5.89], [4.91, 7.21, 1.03], [8.46, 3.19, 6.33], [5.12, 9.14, 3.36], [1.85, 5.46, 6.28], [0.24, 3.9, 4.14], [7.15, 0.65, 1.53], [1.63, 8.63, 7.56], [4.31, 8.32, 6.66], [1.86, 6.87, 2.78], [6.68, 5.36, 3.39], [5.68, 5.95, 4.74]], "Co": [[0.09, 2.56, 7.16], [5.93, 5.47, 1.24], [1.36, 8.68, 1.66], [6.27, 4.75, 9.25], [0.77, 0.39, 7.16], [1.86, 4.28, 7.84], [2.61, 10.05, 8.73], [2.49, 7.35, 6.04], [10.03, 7.37, 3.1], [6.13, 7.33, 2.68], [1.8, 3.29, 3.03], [9.93, 4.67, 6.13], [6.1, 1.01, 10.13], [5.48, 3.93, 4.44], [8.62, 1.33, 2.68], [7.57, 9.67, 8.77], [6.68, 7.37, 9.9], [2.01, 3.55, 5.55], [4.99, 9.45, 8.58], [7.43, 7.37, 4.59], [1.5, 5.57, 4.35], [7.87, 3.51, 3.54], [6.85, 2.38, 5.7], [8.36, 0.74, 6.78], [7.31, 4.83, 5.79], [8.8, 1.06, 0.31], [9.68, 8.67, 7.58], [0.22, 7.26, 5.39], [5.58, 9.23, 1.26], [0.57, 5.19, 9.9], [3.75, 5.39, 5.4], [2.44, 1.95, 7.22], [3.26, 10.08, 2.32], [0.6, 5.25, 2.24], [3.47, 8.52, 0.27], [3.33, 7.66, 8.21], [0.83, 0.89, 1.9], [4.43, 6.18, 9.56], [3.09, 9.75, 6.3], [0.65, 6.43, 7.69], [4.66, 7.69, 4.79], [7.35, 2.81, 1.21], [8.97, 5.52, 4.1], [3.98, 1.86, 9.26], [3.68, 7.8, 2.53], [9.23, 7.43, 9.63], [0.33, 9.82, 9.73], [8.54, 6.74, 6.5], [9.87, 3.14, 1.42], [6.05, 1.41, 7.71], [3.0, 2.2, 1.39], [2.43, 6.4, 0.87], [9.29, 2.16, 4.93], [1.35, 7.79, 9.48], [4.33, 1.69, 5.53], [1.88, 8.71, 4.04], [3.1, 4.16, 9.9], [8.4, 5.61, 8.48], [5.07, 3.31, 0.77], [7.01, 9.74, 3.24]], "Zr": [[8.12, 2.93, 8.76], [5.25, 1.61, 3.02], [9.23, 9.52, 4.71], [4.67, 3.64, 7.15], [8.37, 5.44, 1.32], [1.12, 2.25, 9.57], [3.83, 5.01, 2.63], [6.0, 9.82, 5.73], [5.85, 6.66, 7.19], [1.88, 1.15, 4.53], [8.57, 8.75, 1.53]]}}, "density": {"method": "The volume that VASP's r²SCAN gave after the learned potential's quench.", "known_error": "Against 31 measured amorphous metals it was 3% high on average, and its root-mean-square error in a change was 9%.", "g_per_cm3": 7.72}}